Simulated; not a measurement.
{"formula": "K2(SH)I", "space_group": "P2_1/m", "property": "spin–orbit splittings at the band edges", "method": {"name": "r²SCAN with spin–orbit coupling", "program": "dft", "known_error": "In our tests on 11 semiconductors with no atom heavier than tellurium, r²SCAN's split-off energies were typically 5% under the measured ones (in Carrier and Wei, arXiv:cond-mat/0403409), while its gaps are usually too narrow, and its spin splittings have had only one test against measurement (Sakano et al., arXiv:1205.3005)."}, "notes": ["The bands, and so the gap, were made self-consistent with spin–orbit coupling, with no atom moved.", "The crystal has an inversion, which with time reversal keeps every level twofold, so no band's spins are split.", "The remaining notes are on the crystal's structure and ground state.", "The gap in r²SCAN+rVV10 is typically 20 to 30% too narrow, by our tests."], "caution": "The crystal's structure or ground state is in some doubt; see the notes after the results.", "values": {"r²SCAN_gap_without_the_coupling_eV": 4.2, "r²SCAN_gap_with_the_coupling_eV": 4.12, "valence_top_at": "Γ", "conduction_bottom_at": "Γ", "valence_spin_splitting_meV": 0, "valence_spin_splitting_coefficient_α_eV_Å": 0, "conduction_spin_splitting_meV": 0, "conduction_spin_splitting_coefficient_α_eV_Å": 0}, "structure": {"cell": {"a": 6.817, "b": 4.916, "c": 9.201, "beta": 98.22}, "sites": [["K", "2e", 0.2151, 0.25, 0.3529], ["K", "2e", 0.2635, 0.25, 0.9022], ["H", "2e", 0.6308, 0.25, 0.7569], ["S", "2e", 0.7682, 0.25, 0.8777], ["I", "2e", 0.7205, 0.25, 0.3706]], "relaxed_in": "r²SCAN+rVV10", "starting_structure": "a calculated one, made by putting other elements into a structure from the Materials Project or the Crystallography Open Database and relaxing it with the learned potential PET-OMat"}, "ground_state": {"method": "r²SCAN+rVV10", "program": "dft", "energy_above_hull_meV_per_atom": 5, "magnetic_order": "none"}, "notes_on_the_results": {"notes": ["Without the coupling, neither edge is a threefold level that lies clear of the other bands, so no split-off energy is given.", "The remaining notes are on the crystal's structure and ground state.", "The crystal's relaxation moved far from the starting structure."]}, "run_times": {"this_property": ["r²SCAN single point, 2 runs (10 atoms): 5 s (36 k-points) and 15 s (120 k-points) on 4 vCPUs (Intel Xeon 6975P-C).", "r²SCAN single point with band energies, 2 runs (10 atoms, 36 k-points): 10 s (bands at 5 k-points) and 21 s (bands at 92 k-points) on 4 vCPUs (Intel Xeon 6975P-C).", "r²SCAN+SOC single point with band energies (10 atoms, 36 k-points, with a search for the band edges over many further k-points): 13 s on 16 vCPUs (Intel Xeon).", "Together these used 6.9 vCPU-minutes."]}}